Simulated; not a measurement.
{"formula": "Rb3CuMn2Cl9", "space_group": "C2/m", "property": "electric field gradients and quadrupole couplings", "method": {"name": "r²SCAN+U (U = 1.7 eV on Mn)", "program": "dft", "known_error": "In our tests on 74 crystals, none a known magnet or with a U, 83 quadrupole couplings lay typically 10% from the measured ones, but small ones can be far off, and in four salts with nearly degenerate d orbitals Fe's Mössbauer splittings were mostly 1.6 to 3 times too large."}, "notes": ["The gradients are for atoms at rest. Vzz is the tensor's principal value of largest size. A coupling is the size of eQVzz/h, for the isotope's tabulated quadrupole moment Q (Stone, IAEA, INDC(NDS)-0833, 2021). A site's number counts its element's sites in the structure's order.", "The gradients are those of the magnetic state, whose order, uneven filling of the orbitals or slight distortion can give a site a gradient or an asymmetry that the structure's symmetry forbids. Where it makes a site's atoms differ, the largest is given. An NQR line leaves out the hyperfine field of that order, which would split it.", "The remaining notes are on the crystal's structure and ground state.", "r²SCAN binds monovalent Cu in halides too weakly against divalent Cu and the metal, by 0.3 to 0.5 eV for each Cu atom in our tests against measurement. So it makes the real CuCl, CuBr and CuI unstable, and halides with less Cu too stable.", "r²SCAN+U can choose the wrong magnetic order, or give one to a crystal that really has none."], "caution": "The crystal's structure or ground state is in some doubt; see the notes after the results.", "structure": {"cell": {"a": 12.456, "b": 6.971, "c": 8.669, "beta": 92.15}, "sites": [["Rb", "2a", 0, 0, 0], ["Rb", "4i", 0.3298, 0, 0.6681], ["Cu", "2c", 0, 0, 0.5], ["Mn", "4i", 0.3374, 0, 0.1721], ["Cl", "2b", 0, 0.5, 0], ["Cl", "4e", 0.25, 0.25, 0], ["Cl", "4i", 0.185, 0, 0.3377], ["Cl", "8j", 0.0705, 0.2383, 0.6653]], "relaxed_in": "r²SCAN+U (U = 1.7 eV on Mn)", "starting_structure": "a calculated one from the Alexandria database"}, "values": {"sites": {"Rb1": {"Vzz_1e21_V_per_m2": 0.73, "asymmetry": 0.79, "isotope": "87Rb", "quadrupole_coupling_size_MHz": 2.37, "highest_NQR_line_MHz": 1.3}, "Rb2": {"Vzz_1e21_V_per_m2": 0.97, "asymmetry": 0.57, "isotope": "87Rb", "quadrupole_coupling_size_MHz": 3.13, "highest_NQR_line_MHz": 1.65}, "Cu": {"Vzz_1e21_V_per_m2": -13.8, "asymmetry": 0.01, "Vzz_axis": "at 89° to its shortest bond (to Cl)", "isotope": "63Cu", "quadrupole_coupling_size_MHz": 73.4, "highest_NQR_line_MHz": 36.7}, "Mn": {"Vzz_1e21_V_per_m2": -1.93, "asymmetry": 0.11, "isotope": "55Mn", "quadrupole_coupling_size_MHz": 15.4, "highest_NQR_line_MHz": 4.61}, "Cl1": {"Vzz_1e21_V_per_m2": 11.4, "asymmetry": 0.02, "isotope": "35Cl", "quadrupole_coupling_size_MHz": 22.6, "highest_NQR_line_MHz": 11.3}, "Cl2": {"Vzz_1e21_V_per_m2": 10.5, "asymmetry": 0.02, "isotope": "35Cl", "quadrupole_coupling_size_MHz": 20.8, "highest_NQR_line_MHz": 10.4}, "Cl3": {"Vzz_1e21_V_per_m2": 9.35, "asymmetry": 0.02, "isotope": "35Cl", "quadrupole_coupling_size_MHz": 18.5, "highest_NQR_line_MHz": 9.23}, "Cl4": {"Vzz_1e21_V_per_m2": 16.2, "asymmetry": 0.06, "isotope": "35Cl", "quadrupole_coupling_size_MHz": 32.1, "highest_NQR_line_MHz": 16.0}}}, "ground_state": {"method": "r²SCAN+U", "program": "dft", "energy_above_hull_meV_per_atom": 6, "magnetic_order": "antiferromagnetic", "kind_of_order_is_decided_in_this_method": false}, "notes_on_the_results": {"notes": ["By Löwdin's projections, Cu's d orbitals hold 9.48 electrons, and dxy + dx²−y² − (dxz + dyz)/2 − dz² is −0.46, with z along the axis of Vzz. These counts move charge from anions to cations, so they compare only between sites with like neighbours, and to about 0.03 electron. A positive imbalance makes Vzz more positive, but uneven p orbitals, which aren't counted, often outweigh it.", "The remaining notes are on the crystal's structure and ground state.", "The crystal's relaxation began in space group P-3m1 with 15 atoms in the primitive cell, and didn't keep that symmetry.", "Against the structure on which the magnetic orders were first compared, the lowest one's relaxation strains the crystal by up to 3.3% and shifts atoms by up to 0.25 Å.", "The electrons with a U may settle in several states, and this is the lowest that a search found in this cell.", "The crystal has moments on Cu, which has no U, and in our tests on such compounds the gap in r²SCAN+U was typically a third of HSE06's."]}, "run_times": {"this_property": ["r²SCAN+U single point with electric field gradients (30 atoms, 144 k-points, spin-polarised): 1.8 min on 16 vCPUs (Intel Xeon).", "r²SCAN+U single point (30 atoms, 144 k-points, spin-polarised): 80 s on 16 vCPUs (AMD EPYC).", "Together these used 50 vCPU-minutes."]}}